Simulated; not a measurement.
{"material": "Bi(0001) on AlF₃(10−10) (rhombohedral trifluoride structure)", "family": "metal films on oxides and halides", "design": {"metal": "Bi(0001)", "substrate": "AlF3(10-10)"}, "interface": "Bi(0001) on AlF₃(10−10) (rhombohedral trifluoride structure)", "metal_structure": "α-arsenic", "model": "A clean film on a clean face, at 0 K. It is strained to a common cell with at least six of its atoms to a layer, and never to a smaller one or a multiple of that, even where the two lattices match, so it usually meets the face at many different sites. The work of adhesion is the work to part them, or twice the metal's surface energy if that is less. The contact angle follows from it by the Young–Dupré equation.", "method": "r²SCAN+rVV10 with PAW at 450 eV, in the DFT code. The learned potential PET-MAD searched for the face's reconstruction and the film's placing, and DFT relaxed the lowest that it found, with the ceramic's lower half held and the film's outer layers rigid. There is no dipole correction. Each material's crystal and surface energy, and an insulator's band edges, were calculated once beforehand, and aren't among this design's timed runs.", "check_against_measurements": {"summary": "The work of adhesion was compared with published wetting, mostly read at second hand (Harding 1970, Ogino 1973, Li 1992, Gladkikh 2015, and others). Nearly all is of liquid drops, whose works were divided by 0.78, the median ratio of the liquids' measured tensions to the calculated surface energies. On 46 pairs, changes were 0.73 J/m² off, against 0.84 for predicting none, but changes of substrate alone were no better than predicting none, and Fe, Co and Ni on silica came out about 1 J/m² too low. So the least change is supported only for a change of metal. A single contact angle, fitted to all pairs, does better, at 0.60. Pairs that reacted in the laboratory were left out, though some are allowed here, such as Ti on MgO. The angle was not scored, and the height and the barrier are unchecked. Three pairs that were found later, on Y₂O₃ and BaTiO₃, were missed by 0.4 to 0.6 J/m², and leave those figures nearly as they are. Only 16 of the listed crystals were compared, so the rest are unchecked, as are films of Sb, Bi and compounds.", "properties": {"work of adhesion": {"bar": "missed, with an error in a change of 0.73 J/m² where at most 0.45 was allowed, and 73% of signs right where 80% were needed", "least_change_taken_as_resolved": "0.8 J/m²"}}, "failed": {"a work of adhesion's change between two substrates": "an error in a change of 0.68 J/m², against a bar of 0.45 and 0.60 for predicting no change"}}, "warnings": ["To fit the cell, the film is strained by over 7% in one direction, far more than a thick film would hold. The work to part is that strained film's, while the metal's surface energy, which sets the contact angle and caps the work of adhesion, is the unstrained one.", "There is no spin–orbit coupling, which weakens the bonds of metallic bismuth, and lowers the conduction edge of a compound of lead or bismuth."], "work_of_adhesion_J_per_m2": 0.15, "work_to_part_J_per_m2": 0.15, "work_to_part_before_sides_relax_J_per_m2": 0.16, "work_to_part_by_PET_MAD_J_per_m2": 0.16, "given_back_as_sides_relax_J_per_m2": {"film": 0.0, "ceramic": 0.0}, "contact_angle_degrees": 120, "metal_surface_energy_J_per_m2": 0.31, "ceramic_surface_energy_mean_of_both_faces_J_per_m2": 1.28, "first_layer_above_highest_ceramic_atom_angstrom": 2.53, "first_layer_to_nearest_ceramic_atom": {"Bi–F": {"least_angstrom": 3.12, "mean_angstrom": 3.47, "film_atoms": 7, "film_atoms_near_the_least": 4, "near_means_within_angstrom": 0.35}, "Bi–Al": {"least_angstrom": 4.26, "mean_angstrom": 4.56, "film_atoms": 7, "film_atoms_near_the_least": 5, "near_means_within_angstrom": 0.35}}, "in_the_top_angstrom_of_a_cell_of_the_bare_face": "2 F", "area_angstrom2": 120.0, "film_principal_strains": [0.0749, -0.0992], "angle_as_laid_between_film_shortest_in_plane_bond_and_face_shortest_repeat_degrees": 0.0, "k_mesh": [5, 1, 1], "electron_barrier_with_HSE06_edges_eV": 2.04, "ceramic_HSE06_gap_on_its_mesh_eV": 10.71, "barrier_range_over_the_middle_atoms_eV": 0.58, "barrier_definition": "The bulk's HSE06 conduction edge, lined up on the electrostatic potential at the slab's middle atoms, less the slab's r²SCAN+rVV10 Fermi level. The range is the span of those atoms' line-ups. That span is between single sites of a thin, relaxed slab, and isn't the mean's error. In 173 test designs the innermost atoms alone moved the mean by at most about 0.25 eV.", "bulk_HSE06_and_r2SCAN_edges_seconds_on_16_CPUs": 45, "crystals": ["AlF₃ is indexed in R-3c, with a = 4.802 Å, c = 12.491 Å, as DFT relaxed it. It started from the Crystallography Open Database's entry 1000467, which PET-MAD relaxed first.", "Bi is indexed in R-3m, with a = 4.521 Å, c = 12.034 Å, as DFT relaxed it. It started from the Crystallography Open Database's entry 9009658, which PET-MAD relaxed first."], "structure_relaxed_by_PET_MAD": {"cell_angstrom": [[-1.723, 4.482, 0.0], [-23.319, -8.964, 0.0], [0.0, 0.0, 32.823]], "elements": ["F", "F", "F", "F", "F", "F", "Al", "Al", "Al", "Al", "F", "F", "F", "F", "F", "F", "F", "F", "F", "F", "F", "F", "Al", "Al", "Al", "Al", "F", "F", "F", "F", "F", "F", "F", "F", "F", "F", "F", "F", "Al", "Al", "Al", "Al", "F", "F", "F", "F", "F", "F", "F", "F", "F", "F", "F", "F", "Al", "Al", "Al", "Al", "F", "F", "F", "F", "F", "F", "F", "F", "F", "F", "F", "F", "Al", "Al", "Al", "Al", "F", "F", "F", "F", "F", "F", "F", "F", "F", "F", "F", "F", "Al", "Al", "Al", "Al", "F", "F", "F", "F", "F", "F", "Bi", "Bi", "Bi", "Bi", "Bi", "Bi", "Bi", "Bi", "Bi", "Bi", "Bi", "Bi", "Bi", "Bi", "Bi", "Bi", "Bi", "Bi", "Bi", "Bi", "Bi", "Bi", "Bi", "Bi", "Bi", "Bi", "Bi", "Bi", "Bi", "Bi", "Bi", "Bi", "Bi", "Bi", "Bi", "Bi", "Bi", "Bi", "Bi", "Bi", "Bi", "Bi"], "positions_angstrom": [[-9.545, -3.097, 5.5], [-21.205, -7.579, 5.5], [-5.054, 2.615, 5.503], [-16.714, -1.867, 5.503], [-7.877, 0.176, 6.797], [-19.537, -4.306, 6.797], [-4.026, -1.445, 6.904], [-15.685, -5.927, 6.904], [-11.508, 0.614, 6.903], [-23.168, -3.868, 6.903], [-1.625, 1.316, 6.797], [-13.285, -3.166, 6.797], [-11.884, -1.04, 6.922], [-23.544, -5.522, 6.922], [-5.413, -0.468, 6.921], [-17.072, -4.95, 6.921], [-6.192, 1.727, 7.905], [-17.852, -2.755, 7.905], [-10.993, -3.19, 7.902], [-22.653, -7.672, 7.902], [-3.051, -0.632, 8.058], [-14.711, -5.113, 8.058], [-0.953, 2.166, 8.077], [-12.613, -2.316, 8.077], [-6.809, -0.006, 8.078], [-18.469, -4.488, 8.078], [-10.241, 0.665, 8.059], [-21.901, -3.817, 8.059], [-7.124, -1.751, 8.369], [-18.784, -6.233, 8.369], [-2.355, 3.25, 8.37], [-14.015, -1.231, 8.37], [-1.512, 0.986, 9.309], [-13.172, -3.496, 9.309], [-8.015, 0.495, 9.309], [-19.675, -3.987, 9.309], [-11.724, -1.414, 9.477], [-23.383, -5.896, 9.477], [-7.773, -2.988, 9.477], [-19.433, -7.47, 9.477], [-1.943, -0.747, 9.477], [-13.603, -5.229, 9.477], [-5.545, -0.08, 9.477], [-17.205, -4.562, 9.477], [-4.12, 2.014, 9.749], [-15.78, -2.468, 9.749], [-9.263, -2.014, 9.749], [-20.922, -6.496, 9.749], [-10.148, 0.209, 10.608], [-21.808, -4.27, 10.607], [-3.286, -0.229, 10.606], [-14.946, -4.71, 10.606], [-7.013, -2.151, 10.948], [-18.675, -6.627, 10.946], [-4.797, 0.737, 10.821], [-16.46, -3.742, 10.822], [-10.623, -1.525, 10.823], [-22.283, -6.002, 10.824], [-2.547, 3.627, 10.956], [-14.204, -0.863, 10.954], [-11.032, -3.255, 11.058], [-22.696, -7.73, 11.058], [-6.257, 1.753, 11.038], [-17.921, -2.728, 11.049], [-5.415, -0.48, 11.998], [-17.078, -4.956, 11.999], [-11.898, -1.04, 12.0], [-23.559, -5.512, 11.998], [-4.062, 1.604, 12.255], [-15.721, -2.88, 12.261], [-23.232, -8.903, 12.297], [-11.572, -4.433, 12.296], [-7.437, 2.251, 12.281], [-19.112, -2.22, 12.286], [-9.501, -1.669, 12.265], [-21.164, -6.141, 12.268], [-8.033, 0.494, 12.436], [-19.714, -3.968, 12.452], [-1.542, 0.94, 12.491], [-13.195, -3.548, 12.477], [-2.377, 3.278, 13.497], [-14.039, -1.221, 13.504], [-7.114, -1.823, 13.477], [-18.798, -6.269, 13.483], [-10.911, -3.614, 13.622], [-22.57, -8.08, 13.62], [-8.499, -0.847, 13.363], [-20.193, -5.302, 13.383], [-2.801, 1.637, 13.393], [-14.452, -2.866, 13.391], [-6.394, 2.077, 13.603], [-18.074, -2.392, 13.614], [-3.115, 0.923, 14.833], [-14.742, -3.633, 14.812], [-9.15, -0.481, 14.819], [-20.888, -4.902, 14.812], [-37.655, -7.766, 17.322], [-33.762, -8.345, 17.394], [-31.299, -4.574, 17.264], [-27.217, -5.289, 17.346], [-24.898, -1.423, 17.269], [-20.79, -2.064, 17.324], [-40.132, -11.613, 17.279], [-37.866, -10.502, 18.881], [-35.546, -6.541, 19.063], [-31.42, -7.267, 18.896], [-29.074, -3.5, 18.945], [-24.981, -4.115, 18.937], [-22.67, -0.296, 18.913], [-41.917, -9.819, 18.96], [-39.52, -8.216, 21.699], [-35.451, -8.857, 21.699], [-33.104, -5.015, 21.699], [-29.034, -5.656, 21.699], [-26.687, -1.814, 21.699], [-22.618, -2.454, 21.699], [-18.548, -3.094, 21.699], [-37.381, -7.149, 23.312], [-33.312, -7.79, 23.312], [-30.965, -3.948, 23.312], [-26.895, -4.588, 23.312], [-24.548, -0.747, 23.312], [-20.479, -1.387, 23.312], [-39.728, -10.991, 23.312], [-37.589, -9.924, 25.71], [-35.242, -6.082, 25.71], [-31.173, -6.723, 25.71], [-28.826, -2.881, 25.71], [-24.756, -3.521, 25.71], [-22.409, 0.32, 25.71], [-41.659, -9.284, 25.71], [-39.52, -8.216, 27.323], [-35.451, -8.857, 27.323], [-33.104, -5.015, 27.323], [-29.034, -5.656, 27.323], [-26.687, -1.814, 27.323], [-22.618, -2.454, 27.323], [-18.548, -3.094, 27.323]]}, "structure_relaxed_by_DFT": {"cell_angstrom": [[-1.723, 4.482, 0.0], [-23.319, -8.964, 0.0], [0.0, 0.0, 32.823]], "elements": ["F", "F", "F", "F", "F", "F", "Al", "Al", "Al", "Al", "F", "F", "F", "F", "F", "F", "F", "F", "F", "F", "F", "F", "Al", "Al", "Al", "Al", "F", "F", "F", "F", "F", "F", "F", "F", "F", "F", "F", "F", "Al", "Al", "Al", "Al", "F", "F", "F", "F", "F", "F", "F", "F", "F", "F", "F", "F", "Al", "Al", "Al", "Al", "F", "F", "F", "F", "F", "F", "F", "F", "F", "F", "F", "F", "Al", "Al", "Al", "Al", "F", "F", "F", "F", "F", "F", "F", "F", "F", "F", "F", "F", "Al", "Al", "Al", "Al", "F", "F", "F", "F", "F", "F", "Bi", "Bi", "Bi", "Bi", "Bi", "Bi", "Bi", "Bi", "Bi", "Bi", "Bi", "Bi", "Bi", "Bi", "Bi", "Bi", "Bi", "Bi", "Bi", "Bi", "Bi", "Bi", "Bi", "Bi", "Bi", "Bi", "Bi", "Bi", "Bi", "Bi", "Bi", "Bi", "Bi", "Bi", "Bi", "Bi", "Bi", "Bi", "Bi", "Bi", "Bi", "Bi"], "positions_angstrom": [[-9.545, -3.097, 5.5], [-21.205, -7.579, 5.5], [-5.054, 2.615, 5.503], [-16.714, -1.867, 5.503], [-7.877, 0.176, 6.797], [-19.537, -4.306, 6.797], [-4.026, -1.445, 6.904], [-15.685, -5.927, 6.904], [-11.508, 0.614, 6.903], [-23.168, -3.868, 6.903], [-1.625, 1.316, 6.797], [-13.285, -3.166, 6.797], [-11.884, -1.04, 6.922], [-23.544, -5.522, 6.922], [-5.413, -0.468, 6.921], [-17.072, -4.95, 6.921], [-6.192, 1.727, 7.905], [-17.852, -2.755, 7.905], [-10.993, -3.19, 7.902], [-22.653, -7.672, 7.902], [-3.051, -0.632, 8.058], [-14.711, -5.113, 8.058], [-0.953, 2.166, 8.077], [-12.613, -2.316, 8.077], [-6.809, -0.006, 8.078], [-18.469, -4.488, 8.078], [-10.241, 0.665, 8.059], [-21.901, -3.817, 8.059], [-7.124, -1.751, 8.369], [-18.784, -6.233, 8.369], [-2.355, 3.25, 8.37], [-14.015, -1.231, 8.37], [-1.512, 0.986, 9.309], [-13.172, -3.496, 9.309], [-8.015, 0.495, 9.309], [-19.675, -3.987, 9.309], [-11.724, -1.414, 9.477], [-23.383, -5.896, 9.477], [-7.773, -2.988, 9.477], [-19.433, -7.47, 9.477], [-1.943, -0.747, 9.477], [-13.603, -5.229, 9.477], [-5.545, -0.08, 9.477], [-17.205, -4.562, 9.477], [-4.12, 2.014, 9.749], [-15.78, -2.468, 9.749], [-9.263, -2.014, 9.749], [-20.922, -6.496, 9.749], [-10.158, 0.204, 10.577], [-21.818, -4.272, 10.577], [-3.296, -0.236, 10.575], [-14.954, -4.714, 10.576], [-7.002, -2.179, 10.928], [-18.665, -6.646, 10.919], [-4.799, 0.738, 10.842], [-16.462, -3.74, 10.845], [-10.623, -1.531, 10.845], [-22.283, -6.002, 10.848], [-2.554, 3.652, 10.931], [-14.21, -0.842, 10.931], [-11.043, -3.257, 11.046], [-22.71, -7.724, 11.046], [-6.268, 1.736, 11.028], [-17.925, -2.734, 11.036], [-5.425, -0.495, 11.972], [-17.087, -4.97, 11.974], [-11.913, -1.044, 11.975], [-23.577, -5.504, 11.972], [-4.028, 1.584, 12.243], [-15.683, -2.907, 12.254], [-23.247, -8.896, 12.31], [-11.584, -4.439, 12.311], [-7.443, 2.238, 12.297], [-19.12, -2.232, 12.296], [-9.485, -1.632, 12.253], [-21.156, -6.098, 12.264], [-8.048, 0.491, 12.495], [-19.718, -3.973, 12.465], [-1.555, 0.939, 12.525], [-13.197, -3.562, 12.522], [-2.376, 3.275, 13.463], [-14.031, -1.247, 13.476], [-7.112, -1.81, 13.452], [-18.8, -6.255, 13.447], [-10.866, -3.601, 13.573], [-22.541, -8.049, 13.572], [-8.517, -0.856, 13.435], [-20.202, -5.291, 13.442], [-2.813, 1.634, 13.45], [-14.461, -2.895, 13.459], [-6.345, 2.087, 13.554], [-18.036, -2.396, 13.565], [-3.186, 0.887, 14.838], [-14.797, -3.758, 14.793], [-9.245, -0.531, 14.842], [-20.968, -4.828, 14.795], [-37.595, -7.641, 17.373], [-33.664, -8.221, 17.474], [-31.244, -4.503, 17.325], [-27.12, -5.238, 17.392], [-24.844, -1.346, 17.357], [-20.734, -1.98, 17.363], [-40.039, -11.507, 17.33], [-37.786, -10.351, 18.95], [-35.465, -6.409, 19.109], [-31.31, -7.147, 18.988], [-28.983, -3.424, 18.983], [-24.913, -4.007, 19.018], [-22.588, -0.185, 18.969], [-41.84, -9.7, 18.982], [-39.576, -8.26, 21.598], [-35.506, -8.901, 21.598], [-33.159, -5.059, 21.598], [-29.09, -5.7, 21.598], [-26.743, -1.858, 21.598], [-22.673, -2.498, 21.598], [-18.603, -3.138, 21.598], [-37.437, -7.193, 23.21], [-33.367, -7.834, 23.21], [-31.02, -3.992, 23.21], [-26.951, -4.632, 23.21], [-24.604, -0.791, 23.21], [-20.534, -1.431, 23.21], [-39.784, -11.035, 23.21], [-37.645, -9.968, 25.609], [-35.298, -6.126, 25.609], [-31.228, -6.767, 25.609], [-28.882, -2.925, 25.609], [-24.812, -3.565, 25.609], [-22.465, 0.276, 25.609], [-41.715, -9.328, 25.609], [-39.576, -8.26, 27.222], [-35.506, -8.901, 27.222], [-33.159, -5.059, 27.222], [-29.09, -5.7, 27.222], [-26.743, -1.858, 27.222], [-22.673, -2.498, 27.222], [-18.603, -3.138, 27.222]]}, "run_times": ["search of a film's placings with PET-MAD (138 atoms): 123 s on 16 vCPUs (AMD EPYC).", "r²SCAN+rVV10 relaxation of a slab, 5 runs (42 to 138 atoms): 48 to 206 s each on 16 vCPUs (AMD EPYC, Intel Xeon).", "r²SCAN+rVV10 levels of a slab (138 atoms): 68 s on 16 vCPUs (AMD EPYC)."]}